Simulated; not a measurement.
{"formula": "Cu2HgI2Cl2", "space_group": "P2", "property": "effective masses", "method": {"name": "r²SCAN+rVV10 without spin–orbit coupling or phonons, as the bare bands' conductivity masses, averaged over each edge's carriers at 300 K", "program": "The DFT code and BoltzTraP2 26.3.1"}, "notes": ["A carrier's mass is the harmonic mean over directions.", "The distance to the next band is the least at one k-point, among the states within 0.1 eV of the edge.", "Spin–orbit coupling on its heavy atoms can change the masses markedly.", "The remaining notes are on the crystal's structure and ground state.", "r²SCAN binds monovalent Cu in halides too weakly against divalent Cu and the metal, by 0.3 to 0.5 eV for each Cu atom in our tests against measurement. So it makes the real CuCl, CuBr and CuI unstable, and halides with less Cu too stable.", "r²SCAN+rVV10 puts Cu's and Ag's filled d levels too high, so such a compound's gap is typically 1 to 2 eV too narrow, and can close."], "caution": "Some of these results are doubtful; see the notes after them.", "structure": {"cell": {"a": 5.84, "b": 5.281, "c": 6.29, "beta": 95.84}, "sites": [["Cu", "1a", 0, 0, 0], ["Cu", "1c", 0.5, 0.6031, 0], ["Hg", "1b", 0, 0.4696, 0.5], ["I", "2e", 0.2959, 0.2788, 0.2328], ["Cl", "2e", 0.2284, 0.8084, 0.7733]], "relaxed_in": "r²SCAN+rVV10", "starting_structure": "a calculated one from the Open Quantum Materials Database"}, "values": {"electron_mass_mₑ": 0.29, "electron_masses_by_direction_mₑ": {"at 4° from [10−1]": 0.18, "along b": 0.41, "along [101]": 0.49}, "electron_density_of_states_mass_mₑ": 0.31, "effective_density_of_conduction_states_at_300_K_per_cm3": 4.2e+18, "conduction_bottom_at": "Γ", "distance_to_the_next_conduction_band_eV": 2.52, "hole_mass_mₑ": 2.5, "hole_masses_by_direction_mₑ": {"at 5° from the normal to the bc plane": 1.6, "along b": 2.8, "at 5° from c": 5.0}, "hole_density_of_states_mass_mₑ": 4.3, "effective_density_of_valence_states_at_300_K_per_cm3": 2.2e+20, "valence_top_at": "Γ", "distance_to_the_next_valence_band_eV": 0.0}, "ground_state": {"method": "r²SCAN+rVV10", "program": "dft", "energy_above_hull_meV_per_atom": 41, "magnetic_order": "none"}, "notes_on_the_results": {"notes": ["The gap of these bands, 0.51 eV, is well under HSE06's with spin–orbit coupling, 1.40, so a light band's mass is probably too light."], "on_the_method": {"known_error": "These bands' gap is far from HSE06's, which our tests don't cover, and a light band's mass can then be off by a factor of two or more."}}, "run_times": {"this_property": ["r²SCAN+rVV10 single point with band energies, 5 runs (7 atoms, 120 k-points): from 7 s (bands at 263 k-points) to 31 s (bands at 320 k-points) on 16 vCPUs, summing to 97 s.", "r²SCAN+rVV10 single point with band energies (7 atoms, 120 k-points, bands at 1 k-point): 18 s on 4 vCPUs (Intel Xeon).", "BoltzTraP2, band interpolation and Boltzmann transport (7 atoms, 4 bands, 608 irreducible k-points): 11 s on 4 vCPUs (Intel Xeon).", "Together these used 28 vCPU-minutes."]}}